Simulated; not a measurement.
{"formula": "TiTa5Fe6", "space_group": "Immm", "property": "Bader charges", "method": {"name": "r²SCAN, with Bader's analysis of the density", "program": "our DFT code", "known_error": "In our tests on over 100 crystals, our DFT code's and VASP's mean charges of an element differed by 0.01 e in the median, and by about 0.3 e at most, in perchlorates, where our DFT code's match a calculation with all the electrons."}, "notes": ["Sites are numbered by element in the order of the structure's list, and are given only where an element's atoms differ by 0.05 e or more.", "A Bader charge is not an oxidation state: in a salt it's usually smaller, and in an alloy it also counts how the atoms share the space.", "Our own script averages the atoms' charges, and gives any maximum of the density on a bond between two like atoms of a non-metal or metalloid to those atoms.", "Electrons between the atoms, as in an electride, count as an atom's unless the density has a maximum there.", "The values leave out spin–orbit coupling.", "The remaining notes are on the crystal's structure and ground state.", "r²SCAN puts the magnetic metals Cr, Fe and Co too low in energy beside many of their compounds, so one that has been made can seem unstable, most of all where that element is among its competing phases.", "r²SCAN can give a metal moments that are too large, or that the real one lacks, and can choose the wrong order."], "values": {"mean_charges_e": {"Ti": 1.32, "Ta": 0.81, "Fe": -0.9}, "charges_of_unlike_sites_e": {"Ta1": 0.8, "Ta2": 0.85, "Ta3": 0.79, "Fe1": -0.93, "Fe2": -0.88}, "mean_basin_volumes_Å3": {"Ti": 9.8, "Ta": 14.7, "Fe": 14.4}}, "structure": {"cell": {"a": 4.311, "b": 6.097, "c": 12.937}, "sites": [["Ti", "2a", 0, 0, 0], ["Ta", "2d", 0.5, 0, 0.5], ["Ta", "4i", 0, 0, 0.3335], ["Ta", "4j", 0.5, 0, 0.1656], ["Fe", "4h", 0, 0.2512, 0.5], ["Fe", "8l", 0, 0.2493, 0.1662]], "relaxed_in": "r²SCAN", "starting_structure": "a calculated one from the Alexandria database"}, "ground_state": {"method": "r²SCAN", "program": "our DFT code", "energy_above_hull_meV_per_atom": 42, "magnetic_order": "ferrimagnetic"}, "run_times": {"this_property": ["Our DFT code, r²SCAN single point with Bader charges (12 atoms, 540 k-points, spin-polarised): 55 s on 16 vCPUs (AMD EPYC)."]}}